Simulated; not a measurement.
{"formula": "CuPuCl6", "space_group": "C2/m", "property": "refractive index and optical absorption", "method": {"name": "r²SCAN+rVV10 by independent particles, moved to HSE06's gap, without excitons, local fields, phonons or spin–orbit coupling", "program": "dft", "known_error": "We have no test on magnets, and in our tests on 54 other crystals with direct gaps over 1.2 eV, it missed the refractive index measured below the gap by 3% on average."}, "notes": ["Spin–orbit coupling, which is left out, splits a partly filled f shell, and may change the gap and this spectrum markedly.", "The onsets share the error of HSE06's gap. We have no test on such magnets, and in our tests on four magnetic dioxides of actinides HSE06 missed the measured gap by 0.3 eV on average.", "Coordinates of k are in the reciprocal axes of the conventional cell.", "The remaining notes are on the crystal's structure and ground state.", "r²SCAN binds monovalent Cu in halides too weakly against divalent Cu and the metal, by 0.3 to 0.5 eV for each Cu atom in our tests against measurement. So it makes the real CuCl, CuBr and CuI unstable, and halides with less Cu too stable.", "A partly filled 5f shell has several states in r²SCAN, and a calculation can end in one that is up to 0.1 eV per atom above the lowest, with another gap and another ranking of the magnetic orders.", "r²SCAN puts the filled 5f levels of plutonium too high and the empty ones too low, so the real gap may be much wider than r²SCAN's, as it was by 1.5 to 2 eV in our tests of three dioxides.", "With spin–orbit coupling a gap in r²SCAN+rVV10 is usually too narrow, so it needn't be nearer the real one than the gap without.", "r²SCAN+rVV10 can choose the wrong magnetic order, or give one to a crystal that really has none."], "caution": "Some of these results are doubtful; see the notes after them.", "values": {"refractive_index_at_long_wavelengths": 1.98, "electronic_permittivity": 3.91, "refractive_index_at_589_nm": 2.08, "refractive_index_at_589_nm_by_polarisation": {"along b": 1.95, "at 53° from c": 2.08, "at 33° from a": 2.2}, "birefringence_at_long_wavelengths": 0.18, "birefringence_at_589_nm": 0.259, "abbe_number": null, "onset_of_direct_absorption_at_1_per_μm_eV": 2.94, "onset_above_band_gap_eV": 0.45, "onset_of_direct_absorption_at_10_per_μm_eV": 3.03, "direct_absorption_at_589_nm_per_μm": 0, "efficiency_of_an_ideal_solar_cell_0.5_μm_thick_by_direct_absorption_percent": 5.7}, "structure": {"cell": {"a": 6.458, "b": 10.533, "c": 6.417, "beta": 110.4}, "sites": [["Cu", "2a", 0, 0, 0], ["Pu", "2d", 0, 0.5, 0.5], ["Cl", "4i", 0.2655, 0, 0.7441], ["Cl", "8j", 0.2133, 0.1572, 0.2243]], "relaxed_in": "r²SCAN+rVV10", "starting_structure": "a calculated one from the Alexandria database"}, "ground_state": {"method": "r²SCAN+rVV10", "program": "dft", "energy_above_hull_meV_per_atom": 49, "magnetic_order": "ferrimagnetic"}, "notes_on_the_results": {"notes": ["Every transition is moved up by 1.91 eV, which makes the least direct gap 2.71 eV, as in HSE06. The band gap in HSE06 is 2.49 eV, and without a phonon or the flip of a spin nothing is absorbed between the two.", "The transition across r²SCAN+rVV10's least direct gap, at a point near k = (0, 0.65, 0.5), is forbidden or nearly so: its Kane energy 2|p|²/m is under 0.01 eV. No transition at that point up to 3.0 eV higher has a mean Kane energy of 1 eV.", "Some polarisation reaches 1 per μm at 2.75 eV, and each has done so by 3.01 eV. But they don't all reach it at once until 3.20 eV.", "Up to 10 eV, the mean ε₂, smoothed by 0.1 eV, has 6 peaks, of which the lowest in energy and the most prominent are 1.5 at 3.1 eV, 2.4 at 3.6 eV, 2.6 at 5.3 eV and 3.1 at 9.1 eV.", "The mean index rises by 0.1138 from 656 to 486 nm, for an Abbe number of 9.5, which doesn't count, since the crystal absorbs at or near those wavelengths.", "Sunlight (AM1.5G) offers 6.3 mA/cm² above the band gap of 2.49 eV, of which a film 500 nm thick on a mirror, with no reflection at its front, absorbs 2.9 by direct transitions. With only the radiative loss of a perfect absorber with that gap, a film's efficiency would be 5.7%. That is as uncertain as the absorption near the edge.", "The shift exceeds the gap that it corrects, so the strength of the absorption near the edge is uncertain. Where that absorption is strong, the index is uncertain too, even at long wavelengths. In a magnet one shift for all transitions is crude, and those within an ion's own shell, which colour many such crystals, are missing. Local fields would lower the index and the absorption most for light polarised perpendicular to its layers. In our tests on four layered semiconductors, that index less the one within the layers was 0.2 to 0.6 too high, so a large birefringence may be half the real one, and a small one many times too small or of the wrong sign. With Pu, spin–orbit coupling could lower the edge by anything from almost nothing to about 1.2 eV, and no value from this spectrum is corrected for that. If p, d or f levels of Pu form a band edge, spin–orbit coupling mixes them, which can brighten a weak or forbidden transition, though not one that parity forbids, and can shrink the spread between polarisations. r²SCAN+rVV10 misplaces the f levels of Pu, so the transitions from or to them are unreliable.", "The remaining notes are on the crystal's structure and ground state.", "The ground state's moments on plutonium are the spins alone, without the orbital moments that spin–orbit coupling brings. The real moments on plutonium, and their order, may be quite different, or they may vanish."]}, "run_times": {"this_property": ["HSE06 single point with band energies, 2 runs (8 atoms, 36 k-points, bands at 6 k-points, spin-polarised): 85 s to 2.7 min each on 16 vCPUs.", "PBEsol+U single point, 2 runs (8 atoms, 18 k-points, spin-polarised): 5 to 19 s each on 4 vCPUs.", "PBEsol+U search for the lowest filling of the orbitals (8 atoms, 18 k-points, spin-polarised, light settings): 33 s on 4 vCPUs (Intel Xeon).", "r²SCAN+rVV10 single point with independent-particle optics, 2 runs (8 atoms, 192 k-points, spin-polarised): 57 s (1 k-point for the optics, 25 empty bands) and 5.5 min (50 empty bands, k·p interpolation between the k-points) on 16 vCPUs (Intel Xeon).", "Together these used 2.9 vCPU-hours."]}}